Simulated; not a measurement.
{"formula": "Pr3Si2O8Cl", "space_group": "C2/c", "property": "elastic stiffness", "method": {"name": "r²SCAN, from the stresses under strains of about 1% with the atoms relaxed, at 0 K", "program": "our DFT code", "known_error": "In our tests of r²SCAN on semiconductors and insulators without moments, the bulk modulus was typically 6% from the measured one (167 crystals), and the shear modulus 4%, mostly too high (57)."}, "notes": ["The constants are the independent ones, in Voigt's notation, with x along a and y in the plane of a and b.", "The first three moduli are a polycrystal's, as Hill's means of Reuss's and Voigt's bounds, and they give the sound speeds and the Debye temperature. The hydrostatic bulk modulus is a single crystal's, in the limit of zero pressure. The minimum conductivity is Cahill's estimate of what vibrations alone would carry in the same solid fully disordered, at high temperature, and isn't the crystal's.", "An elastically stable crystal can still have unstable vibrations.", "With 4f held in the core, any softening from those electrons' order or their response to a strain is left out. In our tests on 19 such crystals of trivalent lanthanides, eight of them elements, the bulk modulus was typically 4% from the measured one.", "The remaining notes are on the crystal's structure and ground state.", "Pr is calculated as trivalent, with its 4f electrons held in the core, so their moment and levels are left out. Its PAW file is pslibrary's, regenerated with an added f projector that was set by agreement with VASP.", "Pr's filled 4f level can really lie above the anions' bands, and narrow the gap greatly.", "The gap in r²SCAN is usually too narrow, unless a real 4f level lies inside it."], "values": {"bulk_modulus_GPa": 114, "shear_modulus_GPa": 51.4, "young_modulus_GPa": 134, "poisson_ratio": 0.3, "elastically_stable": true, "elastic_constants_GPa": {"C11": 158, "C12": 75.4, "C13": 92.3, "C22": 194, "C23": 81.0, "C33": 203, "C44": 55.6, "C55": 54.3, "C66": 49.5, "C15": -21.9, "C25": -6.7, "C35": -8.5, "C46": -0.9}, "density_g_per_cm3": 5.28, "hydrostatic_bulk_modulus_GPa": 112, "bulk_modulus_bounds_GPa": [112, 117], "shear_modulus_bounds_GPa": [50.4, 52.3], "universal_anisotropy_index": 0.23, "bulk_over_shear_modulus": 2.23, "young_moduli_along_x_y_z_GPa": [102, 149, 140], "linear_compressibilities_along_x_y_z_per_TPa": [4.12, 2.78, 2.04], "longitudinal_sound_speed_km_per_s": 5.89, "transverse_sound_speed_km_per_s": 3.12, "mean_sound_speed_km_per_s": 3.49, "debye_temperature_K": 426, "minimum_lattice_thermal_conductivity_W_per_m_K": 1.1}, "structure": {"cell": {"a": 14.268, "b": 6.477, "c": 8.834, "beta": 98.27}, "sites": [["Pr", "4e", 0, 0.071, 0.25], ["Pr", "8f", 0.1862, 0.3943, 0.672], ["Si", "8f", 0.1584, 0.0538, 0.0264], ["O", "8f", 0.0778, 0.1242, 0.5342], ["O", "8f", 0.1459, 0.2358, 0.1469], ["O", "8f", 0.1541, 0.1136, 0.8476], ["O", "8f", 0.239, 0.4416, 0.4192], ["Cl", "4e", 0, 0.5228, 0.25]], "relaxed_in": "r²SCAN", "starting_structure": "a calculated one from the Materials Project"}, "ground_state": {"method": "r²SCAN", "program": "our DFT code", "energy_above_hull_meV_per_atom": 0, "magnetic_order_without_4f_moments": "none"}, "run_times": {"this_property": ["Our DFT code, r²SCAN relaxation in a fixed cell for the elastic constants, 9 runs (28 atoms, 50 k-points): from 11 s (2 steps) to 33 s (6 steps) on 16 vCPUs (AMD EPYC), summing to 3.5 min."]}}